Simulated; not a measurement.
{"formula": "CH6N6O5", "space_group": "P-1", "property": "band gap", "method": {"name": "HSE06, without phonons or spin–orbit coupling, but for the values that name the coupling", "program": "dft", "known_error": "In our tests on crystals of molecules or rare-gas atoms, HSE06's gap was 2 to 4.6 eV narrower than our G₀W₀'s and 3.8 narrower than one measured band gap, though 0.3 above one edge of absorption."}, "notes": ["The nitrate ion also absorbs light near 4.1 eV, by an excitation within the ion, which a band gap leaves out (in water at 303 nm: Holliman et al., 2017, Sci. Rep. 7, 11105).", "HSE06's band edges were sought on its k-mesh, at points where the ground state's bands lie at or near their edges, and where its own levels pointed to a narrower gap. So a place that symmetry doesn't fix is usually taken from those bands, and is only rough.", "Coordinates of k are in the reciprocal axes of the conventional cell."], "caution": "The crystal's structure or ground state is in some doubt; see the notes after the results.", "structure": {"cell": {"a": 7.109, "b": 6.997, "c": 7.79, "alpha": 63.9, "beta": 64.99, "gamma": 66.63}, "sites": [["C", "2i", 0.1077, 0.239, 0.0578], ["H", "2i", 0.0181, 0.3016, 0.8225], ["H", "2i", 0.0838, 0.2441, 0.393], ["H", "2i", 0.293, 0.0212, 0.3733], ["H", "2i", 0.2731, 0.3345, 0.7649], ["H", "2i", 0.3368, 0.2663, 0.3172], ["H", "2i", 0.3665, 0.3459, 0.0065], ["O", "2i", 0.1556, 0.6086, 0.4235], ["O", "2i", 0.224, 0.8094, 0.983], ["O", "2i", 0.318, 0.9854, 0.6654], ["O", "2i", 0.4238, 0.7363, 0.3509], ["O", "2i", 0.47, 0.4834, 0.2377], ["N", "2i", 0.0423, 0.8514, 0.783], ["N", "2i", 0.1254, 0.3193, 0.8642], ["N", "2i", 0.1978, 0.8813, 0.8153], ["N", "2i", 0.2413, 0.1903, 0.3113], ["N", "2i", 0.2637, 0.2491, 0.1072], ["N", "2i", 0.3475, 0.6112, 0.3385]], "relaxed_in": "r²SCAN+rVV10", "starting_structure": "a measured one from the Crystallography Open Database"}, "values": {"band_gap_eV": 4.79, "gap_type": "indirect, but nearly direct", "valence_top_at": "zone-boundary point k = (0, 0.5, 0.5)", "conduction_bottom_at": "near k = (0.55, 0.12, 0.23)", "least_direct_gap_eV": 4.81, "least_direct_gap_at": "zone-boundary point k = (0, 0.5, 0.5)", "band_gap_with_spin_orbit_eV": 4.79}, "ground_state": {"method": "r²SCAN+rVV10", "program": "dft", "energy_above_hull_meV_per_atom": 491, "band_gap_eV": 3.5, "magnetic_order": "none"}, "notes_on_the_results": {"notes": ["Spin–orbit coupling doesn't change the gap in r²SCAN on this structure, and so is taken not to change HSE06's.", "The remaining notes are on the crystal's structure and ground state.", "Its volume ends 7% smaller than in the measured structure from which it began. The calculation leaves out thermal and zero-point expansion.", "Learned potentials relaxed some other structures of this formula and put them higher, and DFT didn't calculate them, so one may still be lower."]}, "run_times": {"this_property": ["HSE06 single point with band energies (36 atoms, 3×3×3 k-mesh, bands at 10 k-points): 19 s on 16 vCPUs (AMD EPYC).", "r²SCAN single point, 2 runs (36 atoms): 5 s (36 k-points) and 18 s (150 k-points) on 16 vCPUs (AMD EPYC).", "r²SCAN single point with band energies, 3 runs (36 atoms, 36 k-points): from 8 s (bands at 30 k-points) to 12 s (bands at 126 k-points) on 16 vCPUs (AMD EPYC), summing to 30 s.", "r²SCAN+SOC single point with band energies (36 atoms, 36 k-points, with a search for the band edges over many further k-points): 15 s on 16 vCPUs (AMD EPYC).", "Together these used 23 vCPU-minutes.", "Of these, the runs added for a study of the band edges with spin–orbit coupling (methods run: r²SCAN, r²SCAN+SOC) used 18 vCPU-minutes.", "A calculation may also rest on runs that weren't added for it."]}}